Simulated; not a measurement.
{"formula": "NaAgZnF4", "space_group": "Imma", "property": "point defect", "of": {"defect": "Na on Ag's site"}, "method": {"name": "r²SCAN supercell at one k-point, searched from several starting structures in PBEsol, corrected for its size, and set against HSE06's band edges", "program": "VASP 6.6.1, with our DFT code for the band edges and the permittivity, and pydefect 0.10.1 for the correction"}, "notes": ["Charges from +2 to −2 were calculated, in a supercell of 84 atoms whose images lie 11.3 Å apart. There, at one mean-value k-point, away from Γ, VASP relaxed 15 defect structures with PBEsol, and then, with r²SCAN, the best at each charge that the defect held. A relaxation stops, often at its first step in the second functional, once it is predicted to gain under 4 meV more in the first or 8 meV in the second, and that gain is counted. One that runs out of steps may have up to 50 meV left. The size correction (after Kumagai and Oba) uses a static permittivity of 5.4 to 6.9 by axis.", "F₂ is taken as no richer than at 1000 K and 1 bar, and all else is at 0 K.", "An electron that might trap itself beside it wasn't sought. Only the nearest neighbours are listed, so longer bonds may be left out. HSE06 often makes so wide a gap too narrow, by a few tenths of an eV or, in the widest, by over 2 eV, so levels may lie further from one edge or both than is given, and one just inside the true gap may be missed. The edges' error also passes into the formation energies of charged states, and of those with a shallow or localised carrier.", "The remaining notes are on the crystal's structure and ground state.", "r²SCAN puts Cu's and Ag's filled d levels too high, so such a compound's gap is typically 1 to 2 eV too narrow, and can close."], "caution": "Some of these results are doubtful; see the notes after them.", "structure": {"cell": {"a": 6.292, "b": 6.698, "c": 9.392}, "sites": [["Na", "4a", 0, 0, 0], ["Ag", "4e", 0, 0.25, 0.6296], ["Zn", "4c", 0.25, 0.25, 0.25], ["F", "8h", 0, 0.0468, 0.244], ["F", "8i", 0.2338, 0.25, 0.0404]], "relaxed_in": "r²SCAN", "starting_structure": "a calculated one from the Alexandria database"}, "values": {"host_band_gap_eV": 3.78, "stable_charges": [0], "transition_levels": [], "formation_energy_with_fermi_level_at_valence_band_top_eV": {"0": -0.14}, "formation_energy_with_fermi_level_in_mid_gap_eV": -0.14, "growth_for_these_energies": {"favours_the_defect": "most", "chemical_potentials_from_elements_at_0_K_eV": {"Na": -4.21, "Ag": -0.59}, "in_equilibrium_with": ["the phases into which the crystal would decompose, in its place", "solid AgF from our own calculations", "solid NaZnF₃ from the Materials Project", "solid Na₂ZnF₄ (structure by analogy)"]}, "opposite_growth": {"chemical_potentials_from_elements_at_0_K_eV": {"Na": -4.29, "Ag": -0.59}, "in_equilibrium_with": ["the phases into which the crystal would decompose, in its place", "solid AgF from our own calculations", "solid NaZnF₃ from the Materials Project", "solid Ag₂ZnF₄ from OQMD"], "adds_to_formation_energy_eV": 0.09}}, "ground_state": {"method": "r²SCAN", "program": "our DFT code", "energy_above_hull_meV_per_atom": 48, "magnetic_order": "none"}, "notes_on_the_results": {"notes": ["Its formation energy is below zero at every Fermi level, so either the crystal takes up this defect in bulk, or a competing phase that would limit it isn't listed.", "Aligned by the mean electrostatic potential, HSE06's valence-band top lies 1.05 eV below r²SCAN's, and its conduction-band bottom 0.55 eV above r²SCAN's, whose gap is 2.18 eV with the supercell's settings. Unless it is said below, a deep level stays put while those edges move, so its depth changes by that edge's shift.", "At a charge of 0, it has 4 F at 2.18 to 2.27 Å, where Ag had 4 F at 2.31 Å. At a charge of +1 the defect has the localised hole. 81% of its orbital is on one Ag, with 15% in all on two F nearby. The Ag's 4 bonds to F, of 2.29 to 2.32 Å, shorten by between 0.04 and 0.24 Å. The Ag moves 0.23 Å relative to those neighbours.", "These energies put the crystal 48 meV per atom above its competing phases of other formulas, so it is taken as level with them, which narrows the chemical potentials' range or fixes them.", "The following capture's numbers are only for information, and aren't settled, since the energy of one of its two charges isn't. At a charge of +1 the defect can capture an electron from the conduction-band bottom, which frees 2.60 eV. The atoms then move, by 3.4 amu^½ Å in mass-weighted distance, and give 1.29 eV to phonons, so the emission peaks at 1.31 eV. Of that relaxation, 0.46 eV is the correction for the cell's size, mostly for the ions' polarisation beyond it. The motion and its forces are only those within the cell. By the forces that set off that motion, the phonons' mean energy is 51 meV, and so the Huang–Rhys factor is 25. That makes the band 0.60 eV wide at half its height in the cold, and 0.69 eV at 300 K. The two states' parabolas cross 0.33 eV up, which is the classical barrier to capture without light. Any error in HSE06's gap passes into these energies.", "A hole traps itself beside it by 1.18 eV, and in the perfect crystal by 1.15 eV, so the defect hardly binds it, and the energy and levels at a charge of +1 aren't counted.", "These numbers aren't settled, and are only for information. With the Fermi level at the valence-band top, the formation energy came out at −1.31 eV at a charge of +1. A localised carrier's energy is from an orbital of the distorted cell without it, and moves with its band edge from r²SCAN to HSE06. Counted from the valence-band top, the runs put the level (+1/0) at 1.18 eV."], "on_the_method": {"known_error": "This sort of defect wasn't checked systematically, but donors' levels deeper than 0.1 eV were 0.4 eV from measured ones on average, and anion vacancies' 0.6 eV; formation energies were 0.5 eV off for Schottky and Frenkel pairs, nearly all in halides, and a like calculation of neutral oxygen vacancies was 0.8 eV off."}}, "run_times": {"this_property": ["Our DFT code, r²SCAN single point (14 atoms, 48 k-points): 10 s on 4 vCPUs (Intel Xeon).", "Our DFT code, HSE06 single point with band energies (14 atoms, 48 k-points, bands at 1 k-point): 52 s on 16 vCPUs (Intel Xeon).", "Our DFT code, r²SCAN single point with band energies (14 atoms, 5×5×5 k-mesh, bands at 4 k-points): 16 s on 4 vCPUs (Intel Xeon).", "Our DFT code, r²SCAN DFPT Γ-point phonons, permittivity and Born charges with their ground state (14 atoms, 72 k-points, further k-points of its own for the field's response): 79 s on 16 vCPUs (Intel Xeon).", "pydefect, finite-size charge corrections, 16 runs: 1 to 3 s each on 4 vCPUs (AMD EPYC), summing to 33 s.", "Its runs, timed or not, include those on the perfect crystal, and any on an element, but not those behind its hull of competing phases."]}}